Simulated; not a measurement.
{"formula": "K2LaPuSe4", "space_group": "P2/m", "property": "band gap", "method": {"name": "HSE06, without phonons or spin–orbit coupling", "program": "dft", "known_error": "We have no test on such magnets, and in our tests on four magnetic dioxides of actinides HSE06 missed the measured gap by 0.3 eV on average."}, "notes": ["The least direct gap is taken within one spin.", "Spin–orbit coupling, which is left out, splits a partly filled f shell, and may change this gap markedly.", "Coordinates of k are in the reciprocal axes of the conventional cell.", "The remaining notes are on the crystal's structure and ground state.", "A partly filled 5f shell has several states in r²SCAN, and a calculation can end in one that is up to 0.1 eV per atom above the lowest, with another gap and another ranking of the magnetic orders.", "r²SCAN puts the filled 5f levels of plutonium too high and the empty ones too low, so the real gap may be much wider than r²SCAN's.", "r²SCAN+rVV10 can choose the wrong magnetic order, or give one to a crystal that really has none."], "caution": "The crystal's structure or ground state is in some doubt; see the notes after the results.", "values": {"band_gap_eV": 2.1, "gap_type": "indirect", "valence_top_at": "Γ", "conduction_bottom_at": "zone-boundary point k = (0.5, 0.5, −0.5)", "least_direct_gap_eV": 2.15, "least_direct_gap_at": "Γ", "band_gap_with_spin_orbit_eV": null}, "structure": {"cell": {"a": 7.566, "b": 4.349, "c": 7.932, "beta": 108.52}, "sites": [["K", "1a", 0, 0, 0], ["K", "1e", 0.5, 0.5, 0], ["La", "1f", 0, 0.5, 0.5], ["Pu", "1g", 0.5, 0, 0.5], ["Se", "2m", 0.2438, 0, 0.715], ["Se", "2n", 0.2689, 0.5, 0.289]], "relaxed_in": "r²SCAN+rVV10", "starting_structure": "a calculated one from the Alexandria database"}, "ground_state": {"method": "r²SCAN+rVV10", "program": "dft", "energy_above_hull_meV_per_atom": 2, "band_gap_eV": 0.81, "band_gap_with_spin_orbit_eV": 0.76, "magnetic_order": "ferromagnetic", "kind_of_order_is_decided_in_this_method": false}, "notes_on_the_results": {"notes": ["Both edges belong to the majority spin.", "HSE06 with spin–orbit coupling isn't set up here for magnets. The change that the coupling makes in r²SCAN+rVV10 would leave a gap of 2.05 eV, but what it does to this partly filled shell there needn't hold in HSE06.", "The remaining notes are on the crystal's structure and ground state.", "The ground state's moments on plutonium are the spins alone, without the orbital moments that spin–orbit coupling brings. The real moments on plutonium, and their order, may be quite different, or they may vanish.", "The magnetic order is undecided, since the lowest states are too close to rank with confidence.", "A run with spin–orbit coupling can settle in several states, so it was started both afresh and from the saved density of a run without the coupling. The two ended 5 meV per Pu atom apart, which is too close to rank. The values with the coupling are those of the start from the density, and the fresh start had a gap of 0.62 eV. These starts can't rule out a still lower state. Each run that read the density was on the DFT code, and its time includes a repeat of the run that saved it."]}, "run_times": {"this_property": ["HSE06 single point with band energies, 2 runs (8 atoms, 45 k-points, bands at 9 k-points, spin-polarised): 3.9 to 7.0 min each on 16 vCPUs.", "PBEsol+U single point, 2 runs (8 atoms, 12 k-points, spin-polarised): 17 to 26 s each on 4 vCPUs (Intel Xeon).", "PBEsol+U search for the lowest filling of the orbitals (8 atoms, 12 k-points, spin-polarised, light settings): 63 s on 4 vCPUs (Intel Xeon).", "Together these used 3.0 vCPU-hours."]}}